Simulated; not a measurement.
{"title": "Diffusion of Ir through ZrC, by Zr vacancies", "series": ["Guests in ZrC, on the Zr site", "Ir in conducting carbides, on a metal's site"], "method": "Plane-wave PAW DFT in our DFT code, in a neutral periodic cell of the ideal crystal, of fixed size, at 0 K, with no zero-point energy or spin–orbit coupling. The learned potentials PET-MAD-S 1.6 and PET-OMat-S 1.0 proposed starting structures, and give none of the values. r²SCAN relaxed them with quicker settings: a 2×2×2 k-mesh, a smearing of 0.2 eV, coarser grids, larger cores for a host's late metals, and plane waves that fade out around 390 eV. r²SCAN's energies are single points at those structures, on a 5×5×5 mesh (interpolated from a coarser one) with that cutoff at 570 eV and a search for lower electronic and magnetic states, and are extrapolated from a smearing of 0.1 eV to none. PBEsol, RPBE and optB86b-vdW gave single points on the coarse mesh, with spin only where r²SCAN has moments and with those structures stretched to each one's own lattice, and take r²SCAN's correction for the mesh.", "search": "As the barrier was high, each potential led a search of its own. In the one that is kept, the potential found 129 forms and tried 400 paths between them. Over both, r²SCAN made 113 relaxations, screened the saddles that could matter by single points, and made 93 climbing-image elastic bands, from bent starts. No saddle's vibrations were calculated. The search allows one vacancy, within 6.0 Å of the guest, and at most one host atom on a wrong site, so it leaves out clusters of vacancies. This is diffusion through the perfect lattice, while in a real film grain boundaries are often much faster.", "definitions": "The migration barrier is the highest saddle of the lowest path found on which the guest can travel without end, over the defect's lowest form. The pair has to travel as a whole, so the vacancy must also get round the guest, or leave it and come back. A binding energy is positive where the two attract. The activation energies are the highest saddle over the lone guest on its site, with and without the cost of making the vacancy, and hold at low temperature while few guests are paired. But where a vacancy costs less than the binding energy, most guests on these sites are paired in equilibrium, so the one with equilibrium vacancies counts from the pair, and equals the migration barrier. Clusters aren't allowed for. A guest that prefers another sort of site has to pay that difference too. A removed host atom goes to a reservoir at either of two limits. Each is where the host meets that pure element (hexagonal close-packed Zr; diamond) or, if that comes first, where the other element's vacancies cost nothing. Each method has its own limits, which are named as in r²SCAN. These are outer bounds, which ignore antisites, the host's other compounds and any that the guest would form. A relaxation volume is by how much the defect would swell a free crystal, and directions are on the conventional cell's three axes.", "known_errors": "Against measurements, the main method's activation energies with equilibrium vacancies, taken at a pure element's chemical potential or midway between the two and not at these records' narrower limits, were 51% off on average (2.25 eV, and at worst 101% too high, for Mo in MoSi₂) for 10 cases in TiC, ZrC, NbC, NiAl, MoSi₂, TiSi₂, CoSi₂ and TiN, and 9 were too high. That misses our mark for the values. The other functionals erred alike. The cell's size and the search's limits explain a part. The rest, which wasn't tested, is probably that real samples are off stoichiometry, and diffuse by clusters of defects or along boundaries. So diffusion in a real film may be many decades faster. The barrier wasn't checked apart from the other terms. In tests, a final mesh 1.6 times as dense moved 9 barriers by 0.01 eV on average (0.4% of their size, and 0.03 eV at most), and 21 vacancies' formation energies by 0.03 eV on average (1.4% of their size, and 0.13 eV at most). Cells of twice the size moved 14 barriers by 0.09 eV on average (3.0% of their size, and 0.39 eV at most), and 12 vacancies' formation energies by 0.07 eV on average (2.3% of their size, and 0.29 eV at most). VASP in our DFT code's place moved 7 barriers by 0.01 eV on average (0.3% of their size, and 0.02 eV at most), and 4 vacancies' formation energies by 0.01 eV on average (0.3% of their size, and 0.02 eV at most). The search can miss a lower path or form. Of 53 routes that a test searched again, twice as hard and with other potentials, 4 ended with a saddle or a resting form over 0.1 eV lower, and 2 with one that much higher, by up to 23% of the barrier. Binding energies are less sure in proportion. The denser mesh moved 7 of them by 0.03 eV on average (9% of their size, and 0.06 eV at most), and the larger cells moved 10 by 0.04 eV (10%, and 0.14 eV at most).", "host": {"name": "ZrC", "structure": "rock salt", "space_group": "Fm-3m (225)", "r²SCAN lattice constants, Å": [4.712, 4.712, 4.712], "r²SCAN bulk modulus, GPa": 230, "supercell": "128 sites, at least 13.33 Å from their images", "formation energy, eV per atom": {"r²SCAN": -1.06, "RPBE": -0.92, "optB86b-vdW": -0.99}, "r²SCAN mean Bader charges, e": {"Zr": 2.0, "C": -2.0}, "r²SCAN chemical potentials, in eV from the pure elements'": {"Zr-rich (where C vacancies cost nothing)": {"Zr": -0.98, "C": -1.14}, "C-rich": {"Zr": -2.13, "C": 0.0}}}, "values": {"migration barrier, eV": {"r²SCAN": 5.27, "RPBE": 5.15, "optB86b-vdW": 5.51}, "vacancy's formation energy, eV": {"against pure Zr": {"r²SCAN": 8.07, "RPBE": 7.06, "optB86b-vdW": 8.17}, "Zr-rich (where C vacancies cost nothing)": {"r²SCAN": 7.08, "RPBE": 6.09, "optB86b-vdW": 7.38}, "C-rich": {"r²SCAN": 5.94, "RPBE": 5.21, "optB86b-vdW": 6.19}}, "activation energy with equilibrium vacancies, eV": {"Zr-rich (where C vacancies cost nothing)": {"r²SCAN": 10.51, "RPBE": 9.37, "optB86b-vdW": 10.86}, "C-rich": {"r²SCAN": 9.37, "RPBE": 8.49, "optB86b-vdW": 9.67}}, "the lone vacancy": "It rebuilds itself, which gains 1.78 eV in r²SCAN with the quicker settings. Empty or shared sites: Zr, C, C. An atom of C lies off the sites, 1.35 Å from an atom of C. An atom of C lies off the sites, 1.35 Å from an atom of C.", "binding energy of the lowest pair, eV": {"r²SCAN": 1.84, "RPBE": 1.87}, "the path's highest hop that moves the guest": {"in which": "the guest moves 1.73 Å", "its top over the lowest pair, eV": {"r²SCAN": 5.05, "RPBE": 4.86, "optB86b-vdW": 5.33}}, "directions": "That barrier is for travel in all three dimensions."}, "rates": {"about": "Each is log₁₀ of a rate in s⁻¹, as ν exp(−E/kT) with that functional's energy. ν is 4.9 THz, the frequency in a sine-shaped well of the limiting hop's r²SCAN height, length and mass. That leaves out the entropy and the number of equivalent hops, which can add two or more decades, and an error of 0.1 eV is 0.75 decades at 400 °C.", "one pair's passages over the highest saddle": {"100 °C": {"r²SCAN": -58.5, "RPBE": -56.8, "optB86b-vdW": -61.7}, "400 °C": {"r²SCAN": -26.8, "RPBE": -25.8, "optB86b-vdW": -28.6}, "800 °C": {"r²SCAN": -12.1, "RPBE": -11.5, "optB86b-vdW": -13.2}}}, "the lowest form, in r²SCAN": {"form": "The guest is on a site of Zr, 0.42 Å from its centre. Empty or shared sites: C (2.7 Å from the guest), C (2.7 Å from the guest), Zr (3.8 Å from the guest). An atom of C (4.4 Å from the guest) lies off the sites, 1.46 Å from an atom of C. An atom of C (4.4 Å from the guest) lies off the sites, 1.46 Å from an atom of C.", "guest's nearest atoms' distances, Å": {"C": [2.11, 2.11, 2.25]}, "guest's Bader charge, e": -0.15, "guest's Bader volume, Å³": 22.6, "guest's moment, μB": 0.0, "relaxation volume, Å³": -8.8, "atoms around the guest (x y z from it, Å)": "C -0.01 -2.09 0.29; C -0.01 0.29 -2.09; C 2.20 0.31 0.31; C -2.22 0.31 0.31; Zr -0.01 -2.07 -2.07; Zr 2.31 0.30 -2.04; Zr 2.32 -2.05 0.30; Zr -2.33 -2.04 0.30; Zr -2.33 0.30 -2.05; Zr -0.01 2.66 -2.15; Zr -0.01 -2.15 2.66"}, "the highest saddle, in r²SCAN": {"on a hop in which": "an atom of Zr moves 3.23 Å", "guest's nearest atoms' distances, Å": {"C": [2.0, 2.0, 2.02]}, "guest's Bader charge, e": 0.03, "guest's Bader volume, Å³": 16.8, "guest's moment, μB": 0.0, "relaxation volume, Å³": 8.1, "atoms around the guest (x y z from it, Å)": "C -0.60 0.59 -1.81; C -0.77 1.06 1.52; C -0.44 -1.95 0.30; C 1.96 0.44 0.30; Zr -1.47 2.29 -0.27; Zr 1.98 -1.95 0.31; C -0.50 0.56 2.76; Zr -0.47 -1.91 -2.08; Zr 1.94 0.53 -2.05; Zr 1.91 0.48 2.66; Zr -0.45 -1.92 2.67; C 1.90 -1.89 -2.07; Zr -2.81 -1.96 0.31; Zr 1.96 2.84 0.30"}, "path": {"about": "Energies here are r²SCAN's with the quicker settings, over form A, which is the lowest with the final ones. These hops can be repeated without end, and each round advances the guest by 2.36 Å along [1 0 0] on average.", "forms": {"A": {"energy, eV": 0.0, "form": "The guest is on a site of Zr, 0.42 Å from its centre. Empty or shared sites: C (2.7 Å from the guest), C (2.7 Å from the guest), Zr (3.8 Å from the guest). An atom of C (4.4 Å from the guest) lies off the sites, 1.46 Å from an atom of C. An atom of C (4.4 Å from the guest) lies off the sites, 1.46 Å from an atom of C."}, "B": {"energy, eV": 0.49, "form": "The guest is on a site of Zr, 0.43 Å from its centre. Empty or shared sites: C (2.7 Å from the guest), C (2.7 Å from the guest), Zr (3.8 Å from the guest). An atom of C (3.7 Å from the guest) lies off the sites, 1.35 Å from an atom of C. An atom of C (4.2 Å from the guest) lies off the sites, 1.45 Å from an atom of C."}, "C": {"energy, eV": 1.24, "form": "The guest is on a site of Zr, 0.2 Å from its centre. Empty or shared sites: C (2.5 Å from the guest), Zr (3.5 Å from the guest). An atom of C (3.6 Å from the guest) lies off the sites, 1.5 Å from an atom of C."}, "D": {"energy, eV": 0.92, "form": "The guest is on a site of Zr, 0.31 Å from its centre. Empty or shared sites: C (2.6 Å from the guest), Zr (3.4 Å from the guest). An atom of C (4.1 Å from the guest) lies off the sites, 1.34 Å from an atom of C."}, "E": {"energy, eV": 0.86, "form": "The guest is on a site of Zr, 0.3 Å from its centre. Empty or shared sites: C (2.6 Å from the guest), Zr (3.4 Å from the guest). An atom of C (4.2 Å from the guest) lies off the sites, 1.34 Å from an atom of C."}, "F": {"energy, eV": 0.54, "form": "The guest is on a site of Zr, 0.57 Å from its centre. Empty or shared sites: C (2.7 Å from the guest), C (2.7 Å from the guest), Zr (3.8 Å from the guest). An atom of C (1.9 Å from the guest) lies off the sites, 1.29 Å from an atom of C. An atom of C (4.4 Å from the guest) lies off the sites, 1.34 Å from an atom of C."}, "G": {"energy, eV": 4.14, "form": "The guest is on a site of Zr, 0.61 Å from its centre. Empty or shared sites: C (2.7 Å from the guest), C (2.8 Å from the guest), Zr (3.4 Å from the guest). An atom of C (2.0 Å from the guest) lies off the sites, 1.39 Å from an atom of C. An atom of C (4.3 Å from the guest) lies off the sites, 1.47 Å from an atom of C."}, "H": {"energy, eV": 1.89, "form": "The guest is on a site of Zr, 0.61 Å from its centre. Empty or shared sites: C (2.6 Å from the guest), C (2.8 Å from the guest), Zr (3.3 Å from the guest). An atom of C (1.9 Å from the guest) lies off the sites, 1.3 Å from an atom of C. An atom of C (4.2 Å from the guest) lies off the sites, 1.34 Å from an atom of C."}, "I": {"energy, eV": 1.9, "form": "The guest is on a site of Zr, 0.6 Å from its centre. Empty or shared sites: C (2.6 Å from the guest), C (2.8 Å from the guest), Zr (3.3 Å from the guest). An atom of C (1.9 Å from the guest) lies off the sites, 1.3 Å from an atom of C. An atom of C (4.1 Å from the guest) lies off the sites, 1.34 Å from an atom of C."}, "J": {"energy, eV": 3.16, "form": "The guest is on a site of Zr, 0.43 Å from its centre. Empty or shared sites: C (2.6 Å from the guest), C (2.6 Å from the guest), C (2.7 Å from the guest), Zr (3.3 Å from the guest), C (4.2 Å from the guest). An atom of C (1.8 Å from the guest) lies off the sites, 1.28 Å from an atom of C. An atom of C (2.0 Å from the guest) lies off the sites, 1.37 Å from an atom of C. An atom of C (3.1 Å from the guest) lies off the sites, 1.28 Å from an atom of C. An atom of C (4.1 Å from the guest) lies off the sites, 1.34 Å from an atom of C."}, "K": {"energy, eV": 3.14, "form": "The guest is on a site of Zr, 0.4 Å from its centre. Empty or shared sites: C (2.4 Å from the guest), C (2.5 Å from the guest), Zr (3.1 Å from the guest), C (4.0 Å from the guest). An atom of C (1.8 Å from the guest) lies off the sites, 1.28 Å from an atom of C. An atom of C (2.2 Å from the guest) lies off the sites, 1.43 Å from an atom of C. An atom of C (3.3 Å from the guest) lies off the sites, 1.48 Å from an atom of C."}, "L": {"energy, eV": 2.98, "form": "The guest is on a site of Zr, 0.66 Å from its centre. Empty or shared sites: C (2.0 Å from the guest), C (2.5 Å from the guest), Zr (2.7 Å from the guest), C (3.6 Å from the guest). An atom of C (1.9 Å from the guest) lies off the sites, 1.29 Å from an atom of C. An atom of C (2.1 Å from the guest) lies off the sites, 1.46 Å from an atom of C. An atom of C (3.1 Å from the guest) lies off the sites, 1.46 Å from an atom of C."}, "M": {"energy, eV": 3.25, "form": "The guest is on a site of Zr, 0.69 Å from its centre. Empty or shared sites: C (2.4 Å from the guest), Zr (2.6 Å from the guest), C (3.5 Å from the guest). An atom of C (1.9 Å from the guest) lies off the sites, 1.28 Å from an atom of C. An atom of C (3.5 Å from the guest) lies off the sites, 1.34 Å from an atom of C."}, "N": {"energy, eV": 2.69, "form": "The guest lies off the sites, 0.76 Å from the nearest. Empty or shared sites: Zr (0.8 Å from the guest), C (2.5 Å from the guest), Zr (2.6 Å from the guest), C (3.5 Å from the guest). An atom of C (2.0 Å from the guest) lies off the sites, 1.45 Å from an atom of C. An atom of C (3.4 Å from the guest) lies off the sites, 1.34 Å from an atom of C."}, "O": {"energy, eV": 3.06, "form": "The guest lies off the sites, 0.78 Å from the nearest. Empty or shared sites: Zr (0.8 Å from the guest), C (2.6 Å from the guest), Zr (2.6 Å from the guest), C (3.5 Å from the guest). An atom of C (2.0 Å from the guest) lies off the sites, 1.46 Å from an atom of C. An atom of C (3.5 Å from the guest) lies off the sites, 1.52 Å from an atom of C."}, "P": {"energy, eV": 2.58, "form": "The guest lies off the sites, 0.81 Å from the nearest. Empty or shared sites: Zr (0.8 Å from the guest), Zr (2.5 Å from the guest), C (2.6 Å from the guest), C (3.5 Å from the guest). An atom of C (2.0 Å from the guest) lies off the sites, 1.46 Å from an atom of C. An atom of C (3.7 Å from the guest) lies off the sites, 1.35 Å from an atom of C."}}, "hops": [{"from": "A", "to": "B", "in which": "an atom of C moves 1.28 Å", "top, eV": 0.72}, {"from": "B", "to": "C", "in which": "an atom of C moves 1.67 Å", "top, eV": 2.06}, {"from": "C", "to": "D", "in which": "an atom of C moves 0.73 Å and an atom of C moves 0.62 Å", "top, eV": 1.5}, {"from": "D", "to": "E", "in which": "an atom of C moves 1.27 Å", "top, eV": 1.51}, {"from": "E", "to": "F", "in which": "an atom of C moves 2.53 Å", "top, eV": 2.12}, {"from": "F", "to": "G", "in which": "an atom of Zr moves 3.23 Å", "top, eV": 5.18}, {"from": "G", "to": "H", "in which": "an atom of C moves 3.25 Å", "top, eV": 4.99}, {"from": "H", "to": "I", "in which": "an atom of C moves 1.78 Å", "top, eV": 3.38}, {"from": "I", "to": "J", "in which": "an atom of C moves 2.29 Å", "top, eV": 4.71}, {"from": "J", "to": "K", "in which": "an atom of C moves 0.73 Å", "top, eV": 3.56}, {"from": "K", "to": "L", "in which": "an atom of C moves 1.43 Å", "top, eV": 3.98}, {"from": "L", "to": "M", "in which": "an atom of C moves 0.89 Å", "top, eV": 3.57}, {"from": "M", "to": "N", "in which": "an atom of C moves 1.0 Å", "top, eV": 3.38}, {"from": "N", "to": "O", "in which": "an atom of C moves 0.72 Å and an atom of C moves 0.59 Å", "top, eV": 3.26}, {"from": "O", "to": "P", "in which": "an atom of C moves 0.79 Å", "top, eV": 3.26}, {"from": "P", "to": "P", "in which": "the guest moves 1.73 Å", "top, eV": 4.97}, {"from": "P", "to": "O", "in which": "an atom of C moves 0.79 Å", "top, eV": 3.26}, {"from": "O", "to": "N", "in which": "an atom of C moves 0.72 Å and an atom of C moves 0.59 Å", "top, eV": 3.26}, {"from": "N", "to": "M", "in which": "an atom of C moves 1.0 Å", "top, eV": 3.38}, {"from": "M", "to": "L", "in which": "an atom of C moves 0.89 Å", "top, eV": 3.57}, {"from": "L", "to": "K", "in which": "an atom of C moves 1.43 Å", "top, eV": 3.98}, {"from": "K", "to": "J", "in which": "an atom of C moves 0.73 Å", "top, eV": 3.56}, {"from": "J", "to": "I", "in which": "an atom of C moves 2.29 Å", "top, eV": 4.71}, {"from": "I", "to": "H", "in which": "an atom of C moves 1.78 Å", "top, eV": 3.38}, {"from": "H", "to": "G", "in which": "an atom of C moves 3.25 Å", "top, eV": 4.99}, {"from": "G", "to": "F", "in which": "an atom of Zr moves 3.23 Å", "top, eV": 5.18}, {"from": "F", "to": "E", "in which": "an atom of C moves 2.53 Å", "top, eV": 2.12}, {"from": "E", "to": "D", "in which": "an atom of C moves 1.27 Å", "top, eV": 1.51}, {"from": "D", "to": "C", "in which": "an atom of C moves 0.73 Å and an atom of C moves 0.62 Å", "top, eV": 1.5}, {"from": "C", "to": "B", "in which": "an atom of C moves 1.67 Å", "top, eV": 2.06}, {"from": "B", "to": "A", "in which": "an atom of C moves 1.28 Å", "top, eV": 0.72}]}, "run_times": ["r²SCAN relaxation of the perfect supercell, in our DFT code (128 atoms): 56 s on 16 vCPUs (AMD EPYC).", "r²SCAN single points at the full cutoff, on the fine mesh with a search for lower electronic states, and on the coarse mesh, in our DFT code, 7 runs (127 to 128 atoms): 32 to 72 s each on one H100.", "single points in PBEsol, RPBE, optB86b-vdW, in our DFT code, 4 runs (127 to 128 atoms): 10 to 42 s each on one H100.", "relaxations of a reference crystal or molecule in each functional, in our DFT code, 8 runs (1 to 8 atoms): 8 to 30 s each on 8 vCPUs (AMD EPYC, AMD EPYC 9755, Intel Xeon, Intel Xeon 6975P-C).", "a search for forms and paths with the learned potential PET-OMat-S 1.0, which only proposes structures (127 atoms): 4,333 s on 8 vCPUs (AMD EPYC).", "a stretch of the search for the lowest path, which is many r²SCAN relaxations and elastic bands, in our DFT code, 2 runs (127 atoms): 966 to 1,425 s each on one H100.", "a search for forms and paths with the learned potential PET-MAD-S 1.6, which only proposes structures (127 atoms): 7,143 s on 8 vCPUs (Intel Xeon).", "a search for single sites' forms with the learned potential PET-OMat-S 1.0, which only proposes structures, 2 runs (127 to 128 atoms): 65 to 346 s each on 4 vCPUs (AMD EPYC).", "r²SCAN relaxations of one site, in our DFT code, 2 runs (127 to 128 atoms): 222 to 669 s each on 8 vCPUs (AMD EPYC, AMD EPYC 9755)."]}